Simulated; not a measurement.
{"material": "amorphous Sn₁₁Te₈₉", "nominal_atomic_percent": {"Sn": 11.0, "Te": 89.0}, "how_its_cells_were_made": "A learned potential (a NEP) cooled 6 melts of about 100 atoms (starting temperature 1200 K) at 0.7 K/ps, under 0.3 GPa, and another, PET-MAD, annealed them. VASP, in r²SCAN+rVV10 without spin, then relaxed each glass's atoms and volume at 0 K. The melts were cooled under a load, which was chosen to bring six trial glasses near their measured densities. So fast a quench leaves more disorder than a real glass has, and the composition may really crystallise or unmix.", "cells": 6, "density": {"method": "The volume that VASP's r²SCAN+rVV10 gave after the learned potential's quench.", "known_error": "It was about 4% under the measured density in 32 chalcogenide glasses and films.", "g_per_cm3": 5.93}, "thermal_conductivity": {"method": "Calculated by the harmonic theory of Allen and Feldman, in r²SCAN+rVV10 without spin, by our plane-wave PAW DFT code. That relaxed each cell's atoms again at its volume, to 0.003 eV/Å, and found its force constants by perturbation theory, at 300 eV and Γ. They were interpolated to 4×4×4 wavevectors. The long-ranged forces of the Born charges are left out in every cell, where the filled and empty levels at that k-point, which may be a defect's, lie within 0.5 eV, and the levels there are smeared by 0.05 eV. A mode's diffusivity sums its couplings to the others by the heat flux, and we gave that sum's delta function a Gaussian's standard deviation of 0.25 to 0.26 meV, which is four spacings of the lower half of the modes. The modes have Bose–Einstein statistics, and the structure is frozen at every temperature. Anharmonicity, the long free paths of sound waves, any electrons' heat and a film's interfaces are left out.", "known_error": "It usually reads low, and it failed its check on changes. For about 35 chalcogenide glasses and films at room temperature, it gave a median of about 0.75 of the measured value, and 0.6 to 1.15 for eight in ten. Most bulk selenides read about 0.7, as did Ge₂Sb₂Te₅, the best-measured film, while one laboratory's films and two Te-rich glasses mostly read high. It followed the changes among bulk Ge–Ga–Se glasses, but among like tellurides it did worse than assuming none. Other temperatures are unchecked, and many such glasses soften or crystallise below 600 K.", "numerical_tests": "In tests on about ten chalcogenide cells, another k-point moved the value at 300 K by up to 4%, and the recommended 500 eV by about 1% at most. Leaving out the Born charges' forces lowered it by 2 to 6%. VASP's force constants, with our own sum, gave 7% more in one cell. Twice the atoms moved GeSe₂'s by −1 ± 3%.", "cautions": ["Some of these results are doubtful; see the notes after them."], "at_300_k_w_per_m_k": 0.161, "its_standard_error_over_the_cells": 0.005, "by_cell_at_300_k_w_per_m_k": {"1": 0.158, "2": 0.154, "3": 0.144, "4": 0.184, "5": 0.166, "6": 0.157}, "thermal_diffusivity_at_300_k_mm2_per_s": 0.14, "by_temperature_w_per_m_k": {"100 K": 0.151, "150 K": 0.157, "200 K": 0.159, "250 K": 0.16, "300 K": 0.161, "400 K": 0.161, "500 K": 0.161, "600 K": 0.161}, "notes_on_the_results": {"cautions": ["In cells 1, 3 and 5, some interpolated modes away from Γ are imaginary, and are left out."]}}, "minimum_thermal_conductivity": {"method": "Cahill and Pohl's formula, for comparison, with the speeds of sound from Voigt's averages of VASP's r²SCAN+rVV10 elastic constants. For those a learned potential proposed how the ions follow a strain.", "known_error": "It reads high. For about 35 chalcogenides, the value at 300 K was a median 1.3 times the measured one, and 1.1 to 2.1 for eight in ten. Such cells' Young's moduli average about 14% under the measured ones, so the speeds are probably a little low.", "longitudinal_and_transverse_speeds_km_per_s": [2.25, 1.21], "at_300_k_w_per_m_k": 0.24, "at_high_temperature_w_per_m_k": 0.24}, "thermodynamics": {"method": "Our harmonic sums over the same r²SCAN+rVV10 modes of our DFT code, at constant volume.", "known_error": "They weren't checked against measurements. They leave out anharmonicity, expansion, the glass transition and the configurational entropy.", "heat_capacity_j_per_g_k": {"100 K": 0.171, "150 K": 0.184, "200 K": 0.19, "250 K": 0.192, "300 K": 0.194, "400 K": 0.195, "500 K": 0.196, "600 K": 0.196}, "vibrational_entropy_at_300_k_j_per_k_and_mole_of_atoms": 51.9, "zero_point_energy_mev_per_atom": 15.7}, "vibrations": {"method": "Our sums over the same harmonic r²SCAN+rVV10 modes and Allen–Feldman diffusivities of our DFT code, with the cells pooled. A participation ratio is 1 where all atoms share a mode's energy equally.", "known_error": "They weren't checked against measurements. In four cells of various glasses, VASP's wavenumbers agreed within about 5 cm⁻¹ (root mean square). So small a cell describes the lowest band poorly, and overstates a localised mode's participation ratio.", "columns": ["per cent of the modes", "their mean diffusivity in mm²/s", "per cent of the conductivity at 300 K", "their mean participation ratio at Γ"], "by_wavenumber_per_cm": {"0 to 20": [3.8, 0.477, 13.2, 0.44], "20 to 40": [13.8, 0.266, 26.7, 0.52], "40 to 60": [17.6, 0.189, 24.1, 0.51], "60 to 80": [16.3, 0.136, 16.0, 0.44], "80 to 100": [12.8, 0.088, 8.1, 0.32], "100 to 120": [10.9, 0.066, 5.1, 0.27], "120 to 140": [10.6, 0.056, 4.2, 0.28], "140 to 160": [9.4, 0.035, 2.3, 0.19], "160 to 180": [4.6, 0.01, 0.3, 0.08], "180 to 200": [0.2, 0.0, 0.0, 0.03]}}, "run_times": ["r²SCAN+rVV10 relaxation, perturbation theory and Allen–Feldman sums in our DFT code, 6 runs (100 atoms): 3,291 to 3,953 s each on 16 vCPUs (AMD EPYC)."]}